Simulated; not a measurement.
{"material": "Hf0.5Zr0.5O2 with Al on 6.25% of the cation sites and P on 6.25% of the cation sites, stress-free", "wanted": "its permittivity, stiffness and piezoelectric constants", "series": ["Hf0.5Zr0.5O2 with 2 Al on cation sites and 2 X on cation sites, in a cell of 32 formula units, stress-free: the element X changes", "Hf0.5Zr0.5O2 with n Al on cation sites and n P on cation sites, in a cell of 32 formula units, stress-free: the number n changes", "Fluorite oxides with 2 Al on cation sites and 2 P on cation sites, in a cell of 32 formula units, stress-free: the host changes", "Hf0.5Zr0.5O2 with 2 X on cation sites and 2 P on cation sites, in a cell of 32 formula units, stress-free: the element X changes"], "method": "Plane-wave PAW DFT in our DFT code, at 0 K, in a neutral periodic cell of 32 formula units, Hf14Zr14Al2P2O64, with a smooth cutoff centred at 570 eV (510 in HSE06). Structures were searched with the learned potential PET-MAD, and relaxed on the forces of r²SCAN+rVV10. The cations are in one fixed quasi-random arrangement. The search for the tetragonal phase leans against forms in which Hf and Zr lose their eighth bond, so such a form can lie lower. The cell's edges are relaxed and its angles held, but for the monoclinic one. Values in r²SCAN, PBEsol, LDA and HSE06 are each relaxed again in that functional, on its own lattice. Gaps are between the last filled and the first empty level on four k-points that include Γ, after a search for lower electronic states. Optical permittivities and Born charges are by perturbation theory, on k-points that our DFT code refines. The ions' harmonic response, the stiffness and the Berry phases are by finite differences on the k-point (¼, ¼, ¼), and in HSE06 on those four points.", "definitions": "Permittivities are relative and at fixed strain, stiffnesses are at fixed field, and piezoelectric constants are the proper ones. All are those of one domain, with no part from moving walls, hopping defects or a change of phase. Axes 1, 2 and 3 are x, y and z, which lie along or near each cell's a, b and c. In the polar phase a is the long axis, and c points along the polarisation as counted from the fluorite structure. The tetragonal phase has a cell like the fluorite's, and its fourfold axis is that of its largest shift, which is usually a. d33f is along c, with the plane across it clamped. A mean is a third of the trace. The effective polar frequency is that at which one vibration with all the Born charges' strength would give the ions' part of the permittivity. The shifts are means along axis 3, for a field or a strain along it, and linearity is tested only there. Coordinations are Hoppe's effective ones.", "known_errors": ["Mean errors of r²SCAN+rVV10 against measurements at room temperature, with marks that were set beforehand: monoclinic and polar fluorites' static permittivity, 17% on 4 values (mark 25%); bulk yttria-stabilised zirconia's static permittivity, 21% on 4 values (mark 20%) and 44% on 1 change with doping, which misses; doped tetragonal and cubic films' static permittivity, 41% on 6 values (mark 25%), which misses; yttria-stabilised zirconia's optical permittivity, 9% on 1 value (mark 10%).", "For HfO2 and its alloys alone, the sizes were off by these amounts: static permittivity −31 to +145% (8 values).", "For ZrO2 and its alloys alone, the sizes were off by these amounts: static permittivity −11 to +27% (6 values); optical permittivity +9% (1 value).", "Laboratories differ by up to about half on these permittivities. Stiffnesses, piezoelectric constants, strained films and uncompensated vacancies weren't checked against measurements.", "Against denser k-meshes, in one or two doped cells, the semilocal permittivities, stiffnesses and e33 moved by 0.2% at most, and the shears' e by under 2%, but the one k-point splits tetragonal HfO2's two equal principal values by up to 6%.", "In 16 polar cells VASP, along our DFT code's patterns of shifts, differed on average by 2.9% in the ions' part of ε33, 3.7% in e33 and 0.6% in C33.", "In 3 doped hafnias, the standard deviation between two or three quasi-random arrangements was 0 to 2% in the monoclinic phase's mean static permittivity, 1 to 5% in the polar one's, 18 to 39% in the tetragonal one's and 7 to 43% in e33.", "In 5 doped zirconias, the standard deviation between two or three quasi-random arrangements was 0 to 1% in the monoclinic phase's mean static permittivity, 1 to 10% in the polar one's, 2 to 7% in the tetragonal one's and 3 to 32% in e33."], "doubts": ["Some of these results are doubtful; see the notes after them."], "phases": {"polar orthorhombic (Pca2₁)": {"mean_static_permittivity": {"r²SCAN+rVV10": 24.2, "r²SCAN": 26.5, "PBEsol": 25.1, "LDA": 23.2, "HSE06": 24.1}, "static_permittivity_11_22_33": {"r²SCAN+rVV10": [19.6, 24.4, 28.7], "r²SCAN": [20.3, 26.1, 32.9], "PBEsol": [20.8, 25.6, 28.8], "LDA": [19.6, 24.1, 25.9], "HSE06": [19.7, 24.0, 28.5]}, "mean_optical_permittivity": {"r²SCAN+rVV10": 4.65, "r²SCAN": 4.62, "PBEsol": 5.06, "LDA": 5.07, "HSE06": 4.33}, "e33_C_per_m2": {"r²SCAN+rVV10": -0.8, "r²SCAN": -1.35, "PBEsol": -0.58, "LDA": -0.79, "HSE06": -1.02}, "e31_C_per_m2": {"r²SCAN+rVV10": -1.6, "r²SCAN": -2.86, "PBEsol": -1.3, "LDA": -0.81, "HSE06": -2.58}, "e32_C_per_m2": {"r²SCAN+rVV10": -1.48, "r²SCAN": -2.12, "PBEsol": -1.24, "LDA": -1.03, "HSE06": -1.53}, "e15_C_per_m2": {"r²SCAN+rVV10": -0.21, "r²SCAN": -0.48, "PBEsol": -0.16, "LDA": -0.04, "HSE06": -0.51}, "e24_C_per_m2": {"r²SCAN+rVV10": 0.68, "r²SCAN": 0.47, "PBEsol": 0.75, "LDA": 0.8, "HSE06": 0.51}, "d33_pm_per_V": {"r²SCAN+rVV10": 0.2, "r²SCAN": -0.4, "PBEsol": 0.5, "LDA": -1.1, "HSE06": 0.2}, "d31_pm_per_V": {"r²SCAN+rVV10": -4.2, "r²SCAN": -10.5, "PBEsol": -3.5, "LDA": -1.2, "HSE06": -10.6}, "d32_pm_per_V": {"r²SCAN+rVV10": -3.0, "r²SCAN": -4.1, "PBEsol": -2.8, "LDA": -2.1, "HSE06": -2.0}, "d15_pm_per_V": {"r²SCAN+rVV10": -3.0, "r²SCAN": -10.9, "PBEsol": -2.3, "LDA": -0.4, "HSE06": -10.8}, "d24_pm_per_V": {"r²SCAN+rVV10": 8.8, "r²SCAN": 5.4, "PBEsol": 10.6, "LDA": 10.7, "HSE06": 6.6}, "d33f_pm_per_V": {"r²SCAN+rVV10": -2.35, "r²SCAN": -4.24, "PBEsol": -1.79, "LDA": -2.34, "HSE06": -3.06}, "C11_C22_C33_GPa": {"r²SCAN+rVV10": [305, 329, 340], "r²SCAN": [251, 308, 328], "PBEsol": [297, 316, 322], "LDA": [334, 338, 344], "HSE06": [234, 319, 333]}, "C23_C13_C12_GPa": {"r²SCAN+rVV10": [134, 109, 117], "r²SCAN": [119, 84, 86], "PBEsol": [129, 107, 116], "LDA": [137, 122, 134], "HSE06": [124, 79, 86]}, "C44_C55_C66_GPa": {"r²SCAN+rVV10": [79, 70, 88], "r²SCAN": [76, 53, 74], "PBEsol": [73, 67, 84], "LDA": [78, 76, 92], "HSE06": [80, 50, 81]}, "Hill_bulk_and_shear_moduli_GPa": {"r²SCAN+rVV10": [188, 87], "r²SCAN": [160, 77], "PBEsol": [182, 83], "LDA": [200, 90], "HSE06": [159, 79]}, "gap_eV": {"r²SCAN+rVV10": 4.29, "r²SCAN": 4.27, "PBEsol": 3.8, "LDA": 3.79, "HSE06": 5.46}, "lattice_constants_A": {"r²SCAN+rVV10": [5.259, 5.006, 5.075], "r²SCAN": [5.282, 5.022, 5.089], "PBEsol": [5.251, 5.002, 5.069], "LDA": [5.2, 4.962, 5.025], "HSE06": [5.28, 5.019, 5.085]}, "what_explains_them_in_r²SCAN+rVV10": {"volume_per_cation_site_A3": 33.4, "density_g_per_cm3": 7.637, "by_element": {"Al": {"coordination": 4.7, "bond_A": 1.871, "bader_charge_e": 2.58, "mean_born_charge_e": 3.24, "shift_against_O_pm_per_MV_per_cm": 0.34, "shift_against_O_pm_per_percent_of_strain": -0.79}, "Hf": {"coordination": 6.4, "bond_A": 2.116, "bader_charge_e": 2.73, "mean_born_charge_e": 5.19, "shift_against_O_pm_per_MV_per_cm": 1.06, "shift_against_O_pm_per_percent_of_strain": -0.62}, "Zr": {"coordination": 6.4, "bond_A": 2.132, "bader_charge_e": 2.69, "mean_born_charge_e": 5.26, "shift_against_O_pm_per_MV_per_cm": 1.31, "shift_against_O_pm_per_percent_of_strain": -0.58}, "P": {"coordination": 4.0, "bond_A": 1.561, "bader_charge_e": 3.85, "mean_born_charge_e": 4.11, "shift_against_O_pm_per_MV_per_cm": -0.46, "shift_against_O_pm_per_percent_of_strain": -1.34}, "O": {"coordination": 2.9, "bond_A": 2.031, "bader_charge_e": -1.39, "mean_born_charge_e": -2.52}}, "largest_shear_stress_that_the_held_shape_leaves_GPa": 1.5, "anions'_mean_polar_shift_A": 0.197, "effective_polar_frequency_per_cm": 292, "ions'_part_of_the_permittivity_33": {"linear": 24.1, "between fields of ±1 MV/cm": 24.4}, "with_the_ions_clamped": {"e33_C_per_m2": 0.45, "C33_GPa": 429}, "ions'_part_of_e33_C_per_m2": {"linear": -1.25, "between strains of ±0.5%": -1.26}}}, "tetragonal (P4₂/nmc)": {"mean_static_permittivity": {"r²SCAN+rVV10": 28.3, "r²SCAN": 28.7, "PBEsol": 31.1, "LDA": 30.7, "HSE06": 28.1}, "static_permittivity's_principal_values": {"r²SCAN+rVV10": [19.7, 30.0, 35.2], "r²SCAN": [20.1, 30.5, 35.4], "PBEsol": [20.8, 31.9, 40.4], "LDA": [19.7, 30.9, 41.5], "HSE06": [20.2, 29.0, 35.2]}, "mean_optical_permittivity": {"r²SCAN+rVV10": 4.67, "r²SCAN": 4.65, "PBEsol": 5.07, "LDA": 5.08, "HSE06": 4.36}, "Hill_bulk_and_shear_moduli_GPa": {"r²SCAN+rVV10": [203, 54]}, "gap_eV": {"r²SCAN+rVV10": 4.61, "r²SCAN": 4.62, "PBEsol": 4.09, "LDA": 4.07, "HSE06": 5.83}, "lattice_constants_A": {"r²SCAN+rVV10": [5.197, 5.061, 5.032], "r²SCAN": [5.216, 5.073, 5.043], "PBEsol": [5.187, 5.059, 5.028], "LDA": [5.132, 5.018, 4.988], "HSE06": [5.205, 5.066, 5.037]}, "share_of_Hf_and_Zr_with_eight_bonds_of_those_that_vacancies_allow": {"r²SCAN+rVV10": 0.5, "r²SCAN": 0.46, "PBEsol": 0.5, "LDA": 0.54, "HSE06": 0.46}, "what_explains_them_in_r²SCAN+rVV10": {"volume_per_cation_site_A3": 33.09, "density_g_per_cm3": 7.709, "by_element": {"Al": {"coordination": 4.9, "bond_A": 1.871, "bader_charge_e": 2.59, "mean_born_charge_e": 3.21, "shift_against_O_pm_per_MV_per_cm": 0.9}, "Hf": {"coordination": 6.3, "bond_A": 2.116, "bader_charge_e": 2.73, "mean_born_charge_e": 5.21, "shift_against_O_pm_per_MV_per_cm": 1.48}, "Zr": {"coordination": 6.6, "bond_A": 2.143, "bader_charge_e": 2.7, "mean_born_charge_e": 5.31, "shift_against_O_pm_per_MV_per_cm": 1.31}, "P": {"coordination": 4.0, "bond_A": 1.56, "bader_charge_e": 3.87, "mean_born_charge_e": 4.1, "shift_against_O_pm_per_MV_per_cm": -0.61}, "O": {"coordination": 2.9, "bond_A": 2.035, "bader_charge_e": -1.39, "mean_born_charge_e": -2.53}}, "largest_shear_stress_that_the_held_shape_leaves_GPa": 0.6, "anions'_mean_tetragonal_shift_along_a_b_c_A": [0.33, 0.07, 0.01], "effective_polar_frequency_per_cm": 267, "ions'_part_of_the_permittivity_33": {"linear": 30.1, "between fields of ±1 MV/cm": 30.0}}}, "monoclinic (P2₁/c)": {"mean_static_permittivity": {"r²SCAN+rVV10": 17.5, "r²SCAN": 17.9, "PBEsol": 18.3, "LDA": 17.3, "HSE06": 17.4}, "static_permittivity's_principal_values": {"r²SCAN+rVV10": [15.0, 17.4, 20.1], "r²SCAN": [15.4, 17.8, 20.6], "PBEsol": [15.8, 18.2, 20.9], "LDA": [14.9, 17.3, 19.6], "HSE06": [15.1, 17.2, 20.0]}, "mean_optical_permittivity": {"r²SCAN+rVV10": 4.49, "r²SCAN": 4.46, "PBEsol": 4.87, "LDA": 4.88, "HSE06": 4.18}, "Hill_bulk_and_shear_moduli_GPa": {"r²SCAN+rVV10": [193, 86]}, "gap_eV": {"r²SCAN+rVV10": 4.25, "r²SCAN": 4.26, "PBEsol": 3.73, "LDA": 3.72, "HSE06": 5.45}, "lattice_constants_A": {"r²SCAN+rVV10": [5.324, 5.154, 5.121], "r²SCAN": [5.343, 5.172, 5.13], "PBEsol": [5.317, 5.151, 5.125], "LDA": [5.263, 5.101, 5.091], "HSE06": [5.337, 5.174, 5.123]}, "what_explains_them_in_r²SCAN+rVV10": {"angles_deg": [90.0, 90.0, 100.5], "volume_per_cation_site_A3": 34.55, "density_g_per_cm3": 7.384, "by_element": {"Al": {"coordination": 5.3, "bond_A": 1.918, "bader_charge_e": 2.59, "mean_born_charge_e": 3.38, "shift_against_O_pm_per_MV_per_cm": 0.55}, "Hf": {"coordination": 6.4, "bond_A": 2.115, "bader_charge_e": 2.72, "mean_born_charge_e": 5.11, "shift_against_O_pm_per_MV_per_cm": 0.54}, "Zr": {"coordination": 6.5, "bond_A": 2.129, "bader_charge_e": 2.68, "mean_born_charge_e": 5.18, "shift_against_O_pm_per_MV_per_cm": 0.55}, "P": {"coordination": 4.0, "bond_A": 1.549, "bader_charge_e": 3.87, "mean_born_charge_e": 4.07, "shift_against_O_pm_per_MV_per_cm": 0.05}, "O": {"coordination": 3.0, "bond_A": 2.033, "bader_charge_e": -1.38, "mean_born_charge_e": -2.48}}, "largest_shear_stress_that_the_held_shape_leaves_GPa": 1.6, "effective_polar_frequency_per_cm": 352, "ions'_part_of_the_permittivity_33": {"linear": 13.2, "between fields of ±1 MV/cm": 13.2}}}}, "changes": {"from": "Hf0.5Zr0.5O2, stress-free", "the polar phase's mean static permittivity": {"r²SCAN+rVV10": 1.3, "r²SCAN": 2.9, "PBEsol": 0.9, "LDA": 0.5, "HSE06": 1.4, "methods_agree_on_the_sign": "yes"}, "the polar phase's e33, in C/m²": {"r²SCAN+rVV10": 0.72, "r²SCAN": 0.02, "PBEsol": 0.86, "LDA": 0.82, "HSE06": 0.33, "methods_agree_on_the_sign": "yes"}, "the polar phase's d33 with its plane clamped, in pm/V": {"r²SCAN+rVV10": 1.53, "r²SCAN": -0.76, "PBEsol": 2.03, "LDA": 1.82, "HSE06": 0.26, "methods_agree_on_the_sign": "no"}, "the tetragonal phase's mean static permittivity": {"r²SCAN+rVV10": -31.9, "r²SCAN": -48.6, "PBEsol": -32.3, "LDA": -15.5, "HSE06": -34.8, "methods_agree_on_the_sign": "yes"}, "the monoclinic phase's mean static permittivity": {"r²SCAN+rVV10": -1.0, "r²SCAN": -0.9, "PBEsol": -1.1, "LDA": -1.2, "HSE06": -0.7, "methods_agree_on_the_sign": "yes"}}, "r²SCAN+rVV10_structure_of_the_polar_phase": {"cell_A": [[10.518, 0.0, 0.0], [0.0, 10.012, 0.0], [0.0, 0.0, 10.15]], "fractional_positions": {"Al": "0.9670 0.9995 0.9858; 0.4983 0.5155 0.4450", "Hf": "0.9782 0.9972 0.5055; 0.0172 0.7631 0.2564; 0.9956 0.4913 0.5036; 0.0096 0.2548 0.7515; 0.7281 0.7708 0.4896; 0.7399 0.2838 0.5179; 0.4896 0.7276 0.7263; 0.5219 0.7688 0.2471; 0.4923 0.4793 0.0301; 0.5117 0.2570 0.7697; 0.2642 0.9898 0.2523; 0.2286 0.7457 0.0105; 0.2338 0.7639 0.5124; 0.2192 0.2314 0.9998", "Zr": "0.0118 0.7650 0.7574; 0.9877 0.4883 0.9970; 0.0220 0.2521 0.2524; 0.7583 0.9878 0.7493; 0.7762 0.9945 0.2385; 0.7331 0.7548 0.9994; 0.7721 0.4921 0.2598; 0.7428 0.2672 0.9994; 0.4834 0.9716 0.9881; 0.4892 0.0053 0.5078; 0.2610 0.9889 0.7556; 0.2707 0.4825 0.7753; 0.2637 0.4940 0.2640; 0.2410 0.2700 0.5143", "P": "0.7669 0.5451 0.7128; 0.5247 0.2009 0.2256", "O": "0.8563 0.8464 0.8696; 0.8775 0.8542 0.6200; 0.8661 0.8584 0.3710; 0.8984 0.8671 0.1196; 0.8952 0.5657 0.7909; 0.8086 0.5954 0.5721; 0.9350 0.5959 0.3352; 0.8274 0.5962 0.0615; 0.8788 0.3336 0.8850; 0.9016 0.3524 0.6151; 0.8690 0.3505 0.3764; 0.9012 0.3650 0.1318; 0.9308 0.0779 0.8183; 0.8108 0.0963 0.5713; 0.9253 0.0944 0.3286; 0.8191 0.0905 0.0655; 0.6017 0.8660 0.8641; 0.6265 0.8926 0.6177; 0.6210 0.9122 0.3698; 0.6389 0.8942 0.1182; 0.6784 0.6446 0.7834; 0.5546 0.6543 0.5440; 0.6899 0.6743 0.3111; 0.5720 0.6583 0.0691; 0.5984 0.3735 0.9017; 0.6895 0.4165 0.6821; 0.6386 0.4270 0.4132; 0.6573 0.4047 0.1283; 0.6729 0.1422 0.8386; 0.5723 0.1815 0.5827; 0.6559 0.1897 0.2995; 0.5610 0.1449 0.0872; 0.3492 0.8433 0.8721; 0.3843 0.8710 0.6251; 0.3707 0.8653 0.3774; 0.3908 0.8471 0.1208; 0.4339 0.5812 0.8493; 0.3205 0.6302 0.6333; 0.4426 0.5961 0.2999; 0.3173 0.5737 0.0813; 0.3620 0.3466 0.9201; 0.3736 0.3460 0.6646; 0.3580 0.4115 0.4266; 0.4422 0.3257 0.1951; 0.4269 0.0868 0.8263; 0.3220 0.0949 0.5704; 0.4415 0.1031 0.3085; 0.3181 0.0785 0.0722; 0.0999 0.8930 0.8989; 0.1279 0.8925 0.6393; 0.1141 0.8984 0.3877; 0.1533 0.8676 0.1475; 0.1436 0.6396 0.8513; 0.0666 0.6622 0.5810; 0.1872 0.6558 0.3462; 0.0738 0.6381 0.1011; 0.1139 0.3824 0.8798; 0.1376 0.4025 0.6326; 0.1150 0.3909 0.3798; 0.1549 0.3703 0.1325; 0.1774 0.1558 0.8181; 0.0708 0.1566 0.5736; 0.1918 0.1598 0.3259; 0.0608 0.1292 0.0746"}}, "notes_on_the_results": {"doubts": ["The polar phase's softest strain has a modulus of 70 GPa in r²SCAN+rVV10, 46 GPa in r²SCAN, 67 GPa in PBEsol, 75 GPa in LDA and 48 GPa in HSE06, so the constants d that involve it are uncertain.", "The methods disagree widely on the polar phase's e33, in C/m²: from -1.35 to -0.58.", "In every method the tetragonal cell has distorted with the cell's own period, and only 46 to 54% of the Hf and Zr that could have eight bonds keep them. That can halve its permittivity.", "Of two searches for the stress-free monoclinic phase, before any neutral vacancy was added, the less distorted cell was kept, which lay 12% of the way to another phase or variant. The other, at 28%, was 8 meV per formula unit lower in r²SCAN+rVV10."]}, "run_times": ["one phase's search with PET-MAD, and its r²SCAN+rVV10 relaxations in our DFT code, 6 runs (96 atoms): 266 to 1,212 s each on 8 vCPUs (Intel Xeon).", "r²SCAN+rVV10 relaxations and responses to fields and strains, for 3 phases, in our DFT code (96 atoms): 4,244 s on 16 vCPUs (Intel Xeon).", "the phases relaxed again in r²SCAN, in our DFT code, with steps from PET-MAD (96 atoms): 214 s on 8 vCPUs (Intel Xeon).", "r²SCAN relaxations and responses to fields and strains, for 3 phases, in our DFT code (96 atoms): 1,708 s on 16 vCPUs (AMD EPYC).", "the phases relaxed again in PBEsol, in our DFT code, with steps from PET-MAD (96 atoms): 146 s on 8 vCPUs (Intel Xeon).", "PBEsol relaxations and responses to fields and strains, for 3 phases, in our DFT code (96 atoms): 1,673 s on 16 vCPUs (AMD EPYC).", "the phases relaxed again in LDA, in our DFT code, with steps from PET-MAD (96 atoms): 232 s on 8 vCPUs (Intel Xeon).", "LDA relaxations and responses to fields and strains, for 3 phases, in our DFT code (96 atoms): 2,029 s on 16 vCPUs (Intel Xeon).", "HSE06 relaxations and responses to fields and strains, for 3 phases, in our DFT code (96 atoms): 461 s on one H100."]}